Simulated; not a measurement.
{"material": "amorphous SiO₂/largely crystalline HfO₂ with an oxide layer of 50% Ca and 50% La, at 3.6×10¹⁴ cations/cm²", "family": "thinner and thicker dipole layers between amorphous silica and largely crystalline hafnia", "design": {"dopant": "Ca", "codopant": "La", "share": 50, "cations": 4}, "added_cations_1e14_per_cm2": {"Ca": 1.81, "La": 1.81}, "method": "Learned potentials made this structure. NEP89 quenched the two films, and PET-MAD relaxed them, and then, with every mass set to 25 u, melted the middle of the stack at 5000 K, held it at 3200 K for 4.5 ps, cooled it to 1400 K in 9 ps and then to 100 K, and relaxed it. r²SCAN at 500 eV (PAW, Γ point, dipole correction) then relaxed it for up to 12 steps, towards 0.12 eV/Å. Atoms tagged 0 stayed where the potentials put them, and those tagged 2 moved as one body. The undoped stacks' and crystalline oxides' values were calculated beforehand in the DFT code, with the same PAW files. A threshold shift is the vacuum step of a blank, which is the same stack with a layer of HfO₂, less this stack's. The blank's layer has as many cations as this one. What HSE06 adds to the blank is taken from a blank with eight. No cell was tested for whether bonds still join the silica to the hafnia.", "check_against_measurements": "At this dose the method failed its check. With La, Al and Y, mean shifts from the blank were 0.165 V off, where predicting no shift gives 0.166, though the three came out in the measured order. From the stack with no layer, which wasn't the check's zero, they were 0.05 V off. The measured values were interpolated or scaled from other doses, and the other elements and quantities are unchecked at this one. No measured shift was compared for Ca. Measured with La alone, in other stacks: −55 mV for each 10¹⁴/cm² (Suarez-Segovia et al., IEEE Electron Device Letters), and −0.35 V from a cap of unknown dose (Sato et al., VLSI Symposium 2008).", "limits": "There is no silicon channel, gate metal or fixed charge, and the layer was put at the interface by hand. The potentials have no explicit long-range electrostatics. PET-MAD's energies favour large dipoles more than r²SCAN's do, so it probably exaggerates differences between layers. The slab's free faces can set its gap. The melt's height is fixed by an assumed volume for each oxide, which the added thickness mostly repeats.", "note": "This is one small glass. Its step scatters from glass to glass by 0.6 to 1.2 V, depending on the layer, so only the mean of many is a prediction. A state's shares are as the DFT code divides it among the atoms, and another division would give other shares.", "zero_of_the_shifts": "The blank only adds HfO₂ to HfO₂, which should shift nothing, yet its vacuum step lies 0.21 ± 0.05 V from that of the stack with no layer, for an unknown cause. So the zero of these shifts is unsure by about that much, and those from the blank were mostly more negative than the measured ones.", "threshold_shift_of_all_cells_V": {"mean": -0.35, "standard_error": 0.078, "cells": 127, "mean_from_the_stack_with_no_layer": -0.136}, "r2SCAN": {"vacuum_step_hafnia_less_silica_eV": -0.59, "slab_gap_eV": 4.283, "highest_filled_state_shares": {"Si": 0.02, "O": 0.94, "Hf": 0.01, "Ca": 0.02, "La": 0.01}, "lowest_empty_state_shares": {"Si": 0.0, "O": 0.4, "Hf": 0.59, "Ca": 0.0, "La": 0.01}, "threshold_shift_V": -0.955, "largest_force_left_eV_per_angstrom": 0.668, "dopants": {"Ca": {"effective_coordination_number": 4.42, "oxygen_bond_angstrom": 2.319, "share_of_its_oxygens_on_Si": 0.67, "share_of_its_oxygens_on_Hf": 0.67}, "La": {"effective_coordination_number": 5.18, "oxygen_bond_angstrom": 2.379, "share_of_its_oxygens_on_Si": 0.45, "share_of_its_oxygens_on_Hf": 0.73}}, "Si_O_Si_bridges": 39, "oxygens_on_one_Si": 18, "O_O_bonds": 0}, "structure_from_the_learned_potentials": {"cell_angstrom": [10.5, 10.5, 28.0], "elements": "Si O Si Si Si O O O O Si O O Si O O O O O Si O O Si O O Si Si O Si O Si O O O O Si O O Si O Si O O O Si Si O Si Si Si O Si O O O Si O O O O O O O O Si O O O O O Si O O O Hf Hf Hf Hf Hf Hf O Hf O Hf O O O O O Hf Hf O O O O Hf O O O Hf O O O O O Hf O O O O Hf Hf Hf Hf O O O O O O O O Hf O Hf O O O Hf O O O O Hf O O O O Hf O Hf O O Hf O O Ca O Ca La La O O O", "tags": "111101100011101111100011001001100010010001111001001111000110010000110111121221211111212122211222211112121211212212112211112112211122112222221222111111111", "positions_angstrom": [[9.283, 8.785, 12.349], [8.71, 10.31, 12.385], [5.714, 8.894, 11.323], [2.646, 7.867, 9.619], [8.864, 7.868, 6.646], [10.183, 2.024, 12.0], [1.325, 7.051, 13.533], [5.533, 2.681, 6.984], [7.373, 4.471, 6.344], [2.384, 2.802, 9.199], [0.107, 0.41, 16.79], [9.268, 4.117, 10.649], [4.805, 6.111, 11.963], [10.433, 10.126, 8.875], [3.183, 9.4, 9.515], [8.68, 1.172, 10.076], [8.88, 7.944, 10.953], [3.253, 1.609, 10.012], [7.871, 7.595, 9.711], [9.747, 3.645, 5.695], [7.304, 3.575, 8.788], [9.928, 2.061, 6.075], [6.537, 8.975, 12.644], [2.753, 9.254, 13.067], [4.35, 5.27, 9.104], [6.373, 3.944, 7.494], [4.684, 7.651, 11.48], [0.784, 9.171, 7.862], [3.167, 4.187, 8.984], [1.676, 8.205, 12.482], [0.618, 4.457, 12.468], [6.188, 0.344, 5.965], [8.029, 0.079, 7.81], [1.421, 7.861, 8.548], [0.112, 3.448, 11.356], [2.064, 2.247, 7.736], [4.922, 0.519, 8.318], [5.268, 2.385, 17.754], [10.311, 8.581, 6.726], [8.949, 4.845, 6.476], [3.718, 6.763, 9.183], [4.637, 8.237, 15.562], [8.892, 7.93, 13.664], [8.47, 4.598, 9.331], [4.087, 0.22, 9.662], [1.906, 10.106, 7.179], [2.13, 1.106, 6.603], [8.772, 1.268, 11.708], [5.07, 1.144, 6.818], [5.334, 5.141, 7.835], [7.402, 2.759, 13.899], [6.014, 5.732, 12.995], [5.005, 10.363, 10.962], [7.737, 5.962, 9.873], [7.746, 10.481, 6.205], [3.649, 1.097, 6.019], [9.071, 6.394, 5.971], [4.969, 5.146, 10.619], [3.598, 5.756, 12.979], [9.815, 1.931, 7.704], [0.899, 1.515, 5.604], [5.739, 2.936, 14.01], [9.45, 4.824, 8.034], [9.256, 0.728, 8.643], [8.181, 7.773, 8.131], [7.981, 8.925, 5.765], [2.068, 7.517, 11.062], [8.118, 4.158, 14.054], [8.751, 1.072, 5.488], [1.992, 7.445, 17.504], [6.555, 8.479, 9.969], [1.123, 3.111, 10.131], [1.839, 3.723, 17.758], [7.216, 9.047, 22.083], [4.78, 4.665, 14.431], [8.966, 6.463, 20.984], [5.464, 1.211, 20.982], [3.561, 4.655, 17.548], [5.464, 6.46, 20.986], [0.237, 5.351, 15.461], [5.541, 7.241, 17.039], [0.888, 6.364, 17.926], [8.774, 1.777, 16.941], [1.724, 8.199, 16.108], [1.963, 10.342, 22.453], [10.498, 2.781, 16.288], [0.219, 5.054, 20.505], [5.116, 3.757, 18.65], [0.215, 9.05, 22.084], [1.964, 6.461, 20.989], [0.211, 10.304, 20.5], [1.934, 0.901, 18.801], [2.132, 0.978, 14.813], [3.713, 10.299, 20.498], [0.215, 3.798, 22.086], [7.216, 2.324, 20.694], [1.962, 2.648, 22.51], [8.986, 0.691, 18.85], [0.25, 9.974, 18.491], [3.997, 2.625, 16.748], [8.596, 5.722, 17.43], [8.966, 7.899, 22.511], [7.441, 0.17, 16.901], [5.464, 10.34, 22.455], [7.525, 9.47, 18.37], [0.216, 7.58, 20.694], [3.093, 3.535, 13.859], [3.132, 5.204, 15.648], [8.963, 10.34, 22.459], [3.749, 9.941, 18.528], [8.966, 1.212, 20.984], [3.715, 9.047, 22.082], [1.796, 1.712, 16.656], [1.964, 7.901, 22.512], [5.17, 1.074, 18.722], [5.929, 6.259, 18.808], [7.217, 10.297, 20.498], [3.714, 7.574, 20.697], [5.454, 8.902, 18.4], [7.276, 8.116, 16.626], [3.463, 6.758, 17.772], [7.136, 4.618, 18.227], [0.214, 2.332, 20.691], [1.692, 5.186, 14.059], [7.982, 1.637, 14.937], [7.216, 7.574, 20.695], [8.962, 5.09, 22.456], [3.136, 9.479, 15.051], [9.331, 8.584, 18.27], [1.996, 8.69, 18.627], [5.465, 2.648, 22.508], [3.711, 5.047, 20.502], [10.426, 4.573, 17.306], [0.351, 9.076, 12.18], [7.212, 5.048, 20.5], [3.714, 2.325, 20.695], [5.463, 5.089, 22.458], [3.713, 3.796, 22.086], [8.966, 2.648, 22.512], [1.962, 1.213, 20.98], [6.774, 2.716, 17.213], [5.465, 7.899, 22.509], [7.215, 3.796, 22.084], [1.964, 5.091, 22.465], [4.723, 0.138, 14.412], [8.324, 5.789, 12.726], [8.921, 3.408, 18.238], [9.52, 7.365, 16.069], [3.618, 1.537, 13.105], [6.795, 9.799, 14.728], [7.554, 2.097, 12.363], [3.206, 0.037, 16.799], [5.614, 5.257, 16.352]]}, "structure_after_r2SCAN": {"cell_angstrom": [10.5, 10.5, 28.0], "elements": "Si O Si Si Si O O O O Si O O Si O O O O O Si O O Si O O Si Si O Si O Si O O O O Si O O Si O Si O O O Si Si O Si Si Si O Si O O O Si O O O O O O O O Si O O O O O Si O O O Hf Hf Hf Hf Hf Hf O Hf O Hf O O O O O Hf Hf O O O O Hf O O O Hf O O O O O Hf O O O O Hf Hf Hf Hf O O O O O O O O Hf O Hf O O O Hf O O O O Hf O O O O Hf O Hf O O Hf O O Ca O Ca La La O O O", "tags": "111101100011101111100011001001100010010001111001001111000110010000110111121221211111212122211222211112121211212212112211112112211122112222221222111111111", "positions_angstrom": [[9.34, 8.874, 12.124], [8.726, 10.379, 12.249], [5.685, 8.777, 11.232], [2.613, 7.818, 9.643], [8.864, 7.868, 6.646], [10.172, 2.054, 11.995], [1.094, 6.922, 13.488], [5.533, 2.681, 6.984], [7.373, 4.471, 6.344], [2.384, 2.802, 9.199], [0.543, 0.64, 16.219], [9.379, 4.162, 10.637], [4.698, 6.066, 11.995], [10.433, 10.126, 8.875], [3.134, 9.373, 9.579], [8.676, 1.251, 10.016], [8.901, 8.069, 10.744], [3.276, 1.588, 10.001], [7.797, 7.562, 9.654], [9.747, 3.645, 5.695], [7.304, 3.575, 8.788], [9.928, 2.061, 6.075], [6.746, 8.709, 12.374], [2.79, 8.929, 12.953], [4.35, 5.27, 9.104], [6.373, 3.944, 7.494], [4.594, 7.61, 11.52], [0.784, 9.171, 7.862], [3.167, 4.187, 8.984], [1.596, 8.02, 12.424], [0.823, 4.328, 12.578], [6.188, 0.344, 5.965], [8.029, 0.079, 7.81], [1.421, 7.861, 8.548], [0.181, 3.48, 11.418], [2.064, 2.247, 7.736], [4.922, 0.519, 8.318], [5.729, 2.519, 17.381], [10.311, 8.581, 6.726], [8.949, 4.845, 6.476], [3.718, 6.763, 9.183], [5.19, 8.462, 15.18], [8.975, 8.084, 13.473], [8.501, 4.575, 9.348], [4.084, 0.172, 9.649], [1.906, 10.106, 7.179], [2.13, 1.106, 6.603], [8.768, 1.362, 11.624], [5.07, 1.144, 6.818], [5.334, 5.141, 7.835], [7.542, 2.932, 13.648], [5.916, 5.759, 13.02], [5.054, 10.29, 10.901], [7.758, 5.934, 9.916], [7.746, 10.481, 6.205], [3.649, 1.097, 6.019], [9.071, 6.394, 5.971], [4.922, 5.122, 10.642], [3.507, 5.626, 12.993], [9.815, 1.931, 7.704], [0.899, 1.515, 5.604], [5.901, 3.022, 13.913], [9.45, 4.824, 8.034], [9.256, 0.728, 8.643], [8.181, 7.773, 8.131], [7.981, 8.925, 5.765], [1.979, 7.297, 11.015], [8.297, 4.321, 13.648], [8.751, 1.072, 5.488], [2.542, 7.617, 17.272], [6.392, 8.309, 9.822], [1.174, 3.096, 10.182], [2.365, 3.785, 17.772], [7.609, 9.076, 21.54], [4.881, 4.662, 14.552], [9.359, 6.492, 20.441], [5.856, 1.24, 20.438], [3.953, 4.927, 17.703], [5.857, 6.489, 20.442], [0.536, 5.629, 15.787], [6.076, 7.344, 16.581], [2.025, 6.308, 18.088], [9.292, 1.918, 16.433], [2.069, 8.239, 15.876], [2.356, 10.371, 21.909], [11.114, 3.08, 16.048], [0.612, 5.083, 19.962], [5.646, 3.795, 18.405], [0.608, 9.078, 21.541], [2.357, 6.49, 20.445], [0.604, 10.332, 19.957], [2.309, 1.097, 18.25], [2.52, 0.928, 14.403], [4.105, 10.328, 19.954], [0.608, 3.826, 21.543], [7.608, 2.353, 20.151], [2.355, 2.677, 21.966], [9.448, 0.797, 18.327], [0.765, 10.176, 17.913], [4.456, 2.922, 16.43], [9.232, 5.947, 18.141], [9.359, 7.927, 21.968], [7.988, 0.245, 16.391], [5.857, 10.368, 21.911], [8.118, 9.553, 17.87], [0.608, 7.609, 20.15], [3.096, 3.486, 14.244], [3.392, 5.452, 15.745], [9.355, 10.369, 21.915], [4.336, 9.867, 18.024], [9.359, 1.241, 20.44], [4.108, 9.076, 21.539], [2.341, 1.978, 16.242], [2.357, 7.93, 21.969], [5.592, 1.128, 18.229], [6.172, 6.266, 18.362], [7.609, 10.326, 19.955], [4.107, 7.602, 20.153], [6.107, 8.99, 17.945], [7.846, 8.132, 16.191], [4.123, 7.309, 17.38], [7.592, 4.71, 17.913], [0.607, 2.36, 20.148], [1.763, 5.141, 14.234], [8.37, 1.863, 14.546], [7.608, 7.603, 20.152], [9.354, 5.118, 21.912], [3.563, 9.604, 14.67], [9.934, 8.718, 17.669], [2.425, 8.91, 18.292], [5.858, 2.676, 21.965], [4.104, 5.076, 19.959], [10.964, 4.689, 17.553], [0.421, 9.08, 12.005], [7.605, 5.077, 19.957], [4.106, 2.353, 20.151], [5.855, 5.118, 21.915], [4.106, 3.825, 21.542], [9.359, 2.677, 21.968], [2.355, 1.242, 20.437], [7.215, 2.805, 16.812], [5.858, 7.928, 21.965], [7.608, 3.824, 21.54], [2.357, 5.12, 21.922], [5.009, 0.164, 13.73], [8.079, 6.129, 12.576], [9.326, 3.496, 17.782], [10.108, 7.644, 15.555], [3.843, 1.816, 12.84], [7.127, 9.861, 14.371], [7.499, 2.191, 12.14], [3.758, 0.186, 16.394], [6.175, 5.356, 16.009]]}, "run_times": ["melt and quench of 2 cells with the learned potential PET-MAD, 64 runs (153 atoms): 2,078 to 5,791 s each on 4 vCPUs (AMD EPYC, Intel Xeon).", "r²SCAN relaxation, 127 runs (153 atoms): 92 to 796 s each on 16 vCPUs (AMD EPYC, Intel Xeon).", "HSE06 single point, 4 runs (153 atoms): 467 to 1,190 s each on 16 vCPUs (AMD EPYC, Intel Xeon)."]}